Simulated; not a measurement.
{"step": "CCHCHCHCO* → CCHCHCHC* + O*", "covered_by": "O*, 8 in the cell, or 7.9 a nm²", "face": "Rh(111)", "about": "Part of a network of reactions for the thermal atomic layer deposition of Rh on itself. The slab was cut from the crystal at rev-vdW-DF2's lattice (a = 3.811 Å), and is 6.6 Å thick, with its lowest 50% of atoms held. In rev-vdW-DF2's tests of this slab with Cl, CO and an adatom, a finer k-mesh than the energies' moved an energy of adsorption by up to 0.01 eV (0.6%), a wider cell (where the site was the same) by 0.04 eV (2.1%), and more held layers by 0.06 eV (3.0%), where the percentages are of those energies' mean size. The clean slab has no moment in rev-vdW-DF2, but r²SCAN+rVV10 has a magnetic state that is 3 meV an atom lower, which isn't used.", "method": "Plane-wave PAW DFT in our DFT code. rev-vdW-DF2 made the structures and vibrations, from starts that learned potentials proposed, and r²SCAN+rVV10, optB88-vdW and RPBE are single points on those structures. optB88-vdW is close kin to rev-vdW-DF2, so their agreement shows little. RPBE has no dispersion, so it binds large fragments too weakly, to the slab and to each other. A star marks what is adsorbed. Energies are electronic, with no zero-point energy unless they say so. PET-MAD ran with D3 dispersion. The slab is Rh64, with its lowest 32 atoms held, in a cell of 1.01 nm² by 25 Å, with a dipole correction. Its k-mesh is 2×2 shifted for structures and 3×3 shifted for energies, which are extrapolated from a Gaussian smearing of 0.2 eV. Each energy had a search for lower electronic states. rev-vdW-DF2's also tested for a magnet, and the other methods have spin only where it found one. In a bond or a structure the slab's atoms are marked (s) and the layer's (l), and z is from the slab's highest atom under the layer alone. Atoms count as bonded within 1.22 times the sum of their covalent radii plus 0.1 Å, and hollows of different stacking aren't told apart. Wavenumbers are with the slab held still, so by the reduced mass the stretch of a bond to one of its atoms is too low, by up to about half where that atom is much the lighter. The layer is held still too, so the stretch of a heavy atom's bond to one of its light atoms can be several times too low. The layer's copies are spectators, and whatever the equation names is added to them. Every structure has that same count, which stay whole on the slab but are arranged anew, and its energy is taken against the layer alone, as its own search arranged it, which needn't be the lowest way. What is added can squeeze the spectators into the rest of a small cell, which can cost more than on a wide face at this coverage. Only a metal atom that is added, bare or in a complex, may bond to spectators, and not if one of its ligands is their like. Any other bond to one counts as another species, and so as another step. Whether such a layer would form, or last at a process's temperature, isn't tested here. Each reactant and product is at its lowest found, in a cell of its own with the whole layer.", "the_layer_alone_in_rev-vdW-DF2": {"copies_by_their_bonds": {"O to 3 Rh": 8}}, "search": "The learned potential PET-MAD began 18 scans and 40 guesses with the bonds half made, tried tops in 96 further arrangements of the spectators, and refined the lowest. DFT tried 3 of its lowest paths, and a lower one may exist. Moves between sites, of the spectators too, are taken to be faster than the step.", "known_errors": ["Against 15 barriers of small molecules on Ru, Rh, Ir and NiAl, derived from measurements (three are those of functionals that match molecular beams, one of them RPBE), the mean absolute error was 0.41 eV (46% of the mean size) in rev-vdW-DF2, 0.50 (55%) in r²SCAN+rVV10, 0.35 (39%) in optB88-vdW and 0.16 (18%) in RPBE. On average rev-vdW-DF2 put the 7 from the gas 0.56 eV (77%) too low, the 5 splittings on the surface 0.29 eV (31%) too low and the 3 recombinations 0.28 eV (22%) too high. In rev-vdW-DF2, 29 differences between them of over 0.2 eV (0.87 on average) were 58% off, and 86% had the right sign. So rev-vdW-DF2 missed our pass mark (0.2 eV and 25%, with differences under 50% off and 85% right in sign). RPBE met it. Trends between faces are barely tested. No measured case had a halogen, a precursor or a large ligand, or was on Mo or a silicide.", "That check is of clean faces. Among spectators only two values were checked, water's binding among O on Ru and CO's barrier to burning among O on Rh (with 0.44 of a layer, against the measured 0.5), and the mean absolute error was 0.18 eV (20% of the mean size) in rev-vdW-DF2, 0.33 (37%) in r²SCAN+rVV10, 0.18 (21%) in optB88-vdW and 0.27 (30%) in RPBE. These are too few for a pass.", "A lower arrangement may exist. A fragment that is no step's reactant has seldom had such a start.", "Of 161 random states and tops on covered faces, a search twice as long from another seed found one lower by over 0.1 eV for 29 (18%), by 1.12 eV at most, and only a higher one for 25. It found one for 1 of the 2 that had none.", "In 14 random cases with no spin in the narrower cells, VASP's r²SCAN+rVV10 gave the saddles' heights over their two ends within 0.008 eV of this program's on average (1.0% of their mean size), and 0.04 eV at worst."], "outcome": "The top is a saddle that was converged on DFT's forces, with a negative curvature along its mode. DFT relaxations from its two sides gave the structures before and after it. Those could stop at 0.05 eV/Å, so either may be a shelf and no true minimum.", "top_above_the_reactants_eV": {"covered": {"rev-vdW-DF2": 2.04, "r²SCAN+rVV10": 2.2, "optB88-vdW": 1.98, "RPBE": 1.9, "range": "0.30 eV, 15% of their mean size (0.22 eV without RPBE)"}, "clean": {"rev-vdW-DF2": 1.38, "r²SCAN+rVV10": 1.49, "optB88-vdW": 1.37, "RPBE": 1.41}}, "top_above_the_products_eV": {"covered": {"rev-vdW-DF2": 1.33, "r²SCAN+rVV10": 1.51, "optB88-vdW": 1.3, "RPBE": 1.27, "range": "0.24 eV, 18% of their mean size (0.21 eV without RPBE)"}, "clean": {"rev-vdW-DF2": 1.66, "r²SCAN+rVV10": 1.81, "optB88-vdW": 1.68, "RPBE": 1.7}}, "reaction_energy_eV": {"covered": {"rev-vdW-DF2": 0.71, "r²SCAN+rVV10": 0.69, "optB88-vdW": 0.69, "RPBE": 0.63, "range": "0.08 eV, 12% of their mean size (0.02 eV without RPBE)", "signs": "agree"}, "clean": {"rev-vdW-DF2": -0.28, "r²SCAN+rVV10": -0.32, "optB88-vdW": -0.32, "RPBE": -0.29}}, "rise_of_the_top_from_the_clean_face_eV": {"rev-vdW-DF2": 2.6, "r²SCAN+rVV10": 2.7, "optB88-vdW": 2.54, "RPBE": 2.57, "range": "0.16 eV, 6% of their mean size (0.16 eV without RPBE)", "signs": "agree"}, "rates": {"about": "By transition-state theory, at kT/h over the highest in free energy of the top and the two sides, with no tunnelling, diffusion or count of equivalent paths. Where two fragments meet, a constant is per site, and is to be multiplied by both coverages. The adsorbate's atoms vibrate harmonically on a rigid slab, with imaginary modes and those under 50 cm⁻¹ raised to that, which understates the entropy of what is loosely bound. They leave out the layer's own vibrations and the entropy of its arrangements.", "°C": [200, 300, 400], "forward": {"rev-vdW-DF2_zero_point_change_to_the_top_eV": -0.06, "rev-vdW-DF2_prefactor_over_the_top_at_300_°C_per_s": "8.8e+12", "log10_rate_constant_per_s": {"rev-vdW-DF2": [-8.2, -4.4, -1.8], "r²SCAN+rVV10": [-9.9, -5.8, -3.0], "optB88-vdW": [-7.6, -4.0, -1.4], "RPBE": [-6.6, -3.2, -0.7], "range": [3.3, 2.6, 2.3], "range_without_RPBE": [2.3, 1.8, 1.6]}}, "backward": {"rev-vdW-DF2_zero_point_change_to_the_top_eV": -0.04, "rev-vdW-DF2_prefactor_over_the_top_at_300_°C_per_s": "1.2e+13", "log10_rate_constant_per_s": {"rev-vdW-DF2": [-0.7, 1.7, 3.5], "r²SCAN+rVV10": [-2.6, 0.2, 2.1], "optB88-vdW": [-0.4, 2.0, 3.7], "RPBE": [-0.1, 2.3, 3.9], "range": [2.5, 2.1, 1.8], "range_without_RPBE": [2.2, 1.8, 1.6]}}}, "in_rev-vdW-DF2": {"apart": {"CCHCHCHCO*": "C to 3 Rh; C to 1 Rh (×4)", "CCHCHCHC*": "C to 3 Rh (×2)", "O*": "O to 3 Rh"}, "along_the_path": {"before": {"eV_against_the_top_on_the_structures_mesh": -1.71, "parting_C8–O9_Å": 1.28, "bonded": "C to 3 Rh; C to 1 Rh; O to 1 Rh"}, "top": {"eV_against_the_top_on_the_structures_mesh": 0.0, "parting_C8–O9_Å": 1.85, "bonded": "C to 3 Rh; C to 2 Rh; O to 3 Rh"}, "after": {"eV_against_the_top_on_the_structures_mesh": -1.05, "parting_C8–O9_Å": 2.73, "bonded": "C to 3 Rh (×2); O to 3 Rh"}}, "at_the_top": {"bonds_to_the_slab_Å": {"C1–Rh(s)": [1.99, 2.0, 2.05], "C8–Rh(s)": [1.96, 2.04], "O9–Rh(s)": [2.03, 2.05, 2.34]}, "own_bonds_Å": {"C1–C2": 1.4, "C2–H3": 1.09, "C2–C4": 1.39, "C4–H5": 1.09, "C4–C6": 1.41, "C6–H7": 1.09, "C6–C8": 1.38}, "bader_charge_e": -0.78, "bader_charges_e": {"C1": -0.3, "C2": 0.03, "H3": 0.08, "C4": 0.03, "H5": 0.06, "C6": 0.05, "H7": 0.08, "C8": -0.13, "O9": -0.68}, "work_function_eV": {"the_layer_alone": 6.42, "with_it": 5.43}, "wavenumbers_cm-1": "497i 89 157 194 273 318 367 372 425 462 506 530 596 692 802 818 936 1016 1150 1168 1217 1314 1439 1472 3058 3072 3092", "to_the_nearest_spectators_Å": ["O9–O(l) 2.97", "C1–O(l) 3.09", "C1–O(l) 3.09"], "structure_Å": "C1 0.00 0.00 1.29; C2 -0.26 -0.03 2.66; H3 -0.11 -0.98 3.19; C4 -0.77 1.06 3.36; H5 -1.00 0.92 4.42; C6 -1.03 2.32 2.80; H7 -1.41 3.13 3.42; C8 -0.77 2.58 1.46; O9 -0.07 4.29 1.43; Rh(s) -1.31 -0.85 -0.04; Rh(s) 1.28 -0.83 0.00; Rh(s) -0.04 1.50 0.00; Rh(s) -1.38 3.81 -0.04; Rh(s) 1.29 3.86 -0.04; Rh(s) 0.00 6.08 -0.08; O(l) 2.61 3.05 1.19; O(l) 2.60 -1.67 1.22; O(l) -2.61 -1.66 1.23"}}, "run_times": ["a search for a fragment's layers with the learned potential PET-MAD (84 atoms): 712 s on 16 vCPUs (AMD EPYC).", "anneals by molecular dynamics, and relaxations with a learned potential, and not DFT (72 atoms): 113 s on one shared H100.", "relaxations with a learned potential, and not DFT (72 atoms): 1 s on one shared H100.", "rev-vdW-DF2 relaxation of a slab in our DFT code, 5 runs (72 atoms): 29 to 47 s each on 16 vCPUs (AMD EPYC).", "rev-vdW-DF2 single point on a slab in our DFT code, with a search for lower electronic states, 4 runs (72 to 81 atoms): 44 to 364 s each on 16 vCPUs (AMD EPYC, Intel Xeon).", "a search for a fragment's poses with the learned potential PET-MAD (73 atoms): 494 s on 16 vCPUs (AMD EPYC).", "a search for a step's saddles with the learned potential PET-MAD, 2 runs (73 to 81 atoms): 767 to 1,730 s each on 16 vCPUs (AMD EPYC, Intel Xeon).", "a search for a fragment's poses among spectators with the learned potential PET-MAD (81 atoms): 208 s on 16 vCPUs (AMD EPYC).", "rev-vdW-DF2 search for a saddle and its ends in our DFT code, with the learned potential PET-MAD choosing the steps (81 atoms): 874 s on 16 vCPUs (AMD EPYC).", "r²SCAN+rVV10 single point on a slab in our DFT code, with a search for lower electronic states, 2 runs (72 to 81 atoms): 258 to 417 s each on 16 vCPUs (Intel Xeon).", "optB88-vdW single point on a slab in our DFT code, with a search for lower electronic states, 2 runs (72 to 81 atoms): 57 s each on 16 vCPUs (AMD EPYC, Intel Xeon).", "RPBE single point on a slab in our DFT code, with a search for lower electronic states, 2 runs (72 to 81 atoms): 35 to 73 s each on 16 vCPUs (AMD EPYC, Intel Xeon).", "rev-vdW-DF2 force constants of an adsorbate by finite differences in our DFT code, 2 runs (81 atoms): 438 to 1,419 s each on 16 vCPUs (AMD EPYC, Intel Xeon)."]}